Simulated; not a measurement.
{"material": "amorphous SiO₂/largely crystalline HfO₂ with an oxide layer of 50% C and 50% Gd", "family": "dipole layers between amorphous silica and largely crystalline hafnia", "design": {"dopant": "Gd", "codopant": "C", "share": 50}, "added_cations_1e14_per_cm2": {"C": 3.63, "Gd": 3.63}, "method": "Learned potentials made this structure. NEP89 quenched the two films, and PET-MAD relaxed them, and then, with every mass set to 25 u, melted the middle of the stack at 5000 K, held it at 3200 K for 4.5 ps, cooled it to 1400 K in 9 ps and then to 100 K, and relaxed it. r²SCAN in VASP at 420 eV (PAW, Γ point, dipole correction) then relaxed it for up to 12 steps, towards 0.12 eV/Å. Atoms tagged 0 stayed where the potentials put them, and those tagged 2 moved as one body. A threshold shift is the vacuum step of a blank, which is the same stack with a layer of HfO₂, less this stack's. The learned potential is poor for open 4f shells, so it melted Y in place of Gd, and only the DFT relaxation tells the two apart. There Gd is trivalent, with its 4f electrons held in the core, so their levels are left out of the gap. In trials with C alone, no chain of bonds joined the silica to the hafnia in 12 of 16 cells. The shift of such a cell is that of two separate faces with the oxide between them, and not of a bonded gate stack. About half of the carbon was free CO₂. Our DFT code has no PAW file of Eu, Gd or Yb with 4f in the core, so VASP calculated these cells. The undoped ones are our DFT code's.", "check_against_measurements": "This method missed its check: for six elements, differences between mean shifts were 0.32 V off, where 0.25 was allowed and predicting no change gives 0.44. That supports a large change's direction, and not its size. The other quantities are unchecked. No measured shift was compared for C. Measured with Gd alone, in other stacks: about −0.35 V from a cap of unknown dose, though +0.11 V without the gate's silicon overlayer (Caraveo-Frescas et al., Applied Physics Letters, 2012).", "limits": "There is no silicon channel, gate metal or fixed charge, and the layer was put at the interface by hand. The potentials have no explicit long-range electrostatics. PET-MAD's energies favour large dipoles more than r²SCAN's do, so it probably exaggerates differences between layers. The slab's free faces can set its gap. The melt's height is fixed by an assumed volume for each oxide, which the added thickness mostly repeats.", "note": "This is one small glass. Its step scatters from glass to glass by 0.6 to 1.2 V, depending on the layer, so only the mean of many is a prediction. A state's shares are of its weight inside VASP's PAW spheres, and another division would give other shares.", "zero_of_the_shifts": "The blank only adds HfO₂ to HfO₂, which should shift nothing, yet its vacuum step lies 0.26 ± 0.05 V from that of the stack with no layer, for an unknown cause. So the zero of these shifts is unsure by about that much, and those from the blank were mostly more negative than the measured ones.", "threshold_shift_of_all_cells_V": {"mean": -0.53, "standard_error": 0.09, "cells": 125, "mean_from_the_stack_with_no_layer": -0.276}, "r2SCAN": {"vacuum_step_hafnia_less_silica_eV": -0.336, "slab_gap_eV": 4.252, "highest_filled_state_shares": {"O": 0.95, "Si": 0.0, "Hf": 0.05, "Gd": 0.0, "C": 0.0}, "lowest_empty_state_shares": {"O": 0.42, "Si": 0.08, "Hf": 0.13, "Gd": 0.27, "C": 0.09}, "threshold_shift_V": -0.809, "largest_force_left_eV_per_angstrom": 0.391, "dopants": {"C": {"effective_coordination_number": 2.22, "oxygen_bond_angstrom": 1.194, "share_of_its_oxygens_on_Si": 0.11, "share_of_its_oxygens_on_Hf": 0.11}, "Gd": {"effective_coordination_number": 4.74, "oxygen_bond_angstrom": 2.237, "share_of_its_oxygens_on_Si": 0.48, "share_of_its_oxygens_on_Hf": 0.38}}, "Si_O_Si_bridges": 42, "oxygens_on_one_Si": 12, "O_O_bonds": 0}, "structure_from_the_learned_potentials": {"cell_angstrom": [10.5, 10.5, 30.0], "elements": "O O O O O O O O O Si O O Si Si O Si Si Si O O O O O O O Si O O O O O Si O O O O O O O O O O Si Si Si O Si O O O Si O O O Si Si O O Si Si Si O Si O Si Si O O Si O Si Si O Hf O O Hf Hf Hf O O Hf Hf O O O O Hf O O O O Hf Hf Hf Hf Hf O O O O Hf Hf O O O Hf O Hf O O O Hf Hf O O Hf O O Hf O Hf O O O Hf Hf O O O O O O Hf O O O O O O O O O O Gd O O C C C C O O O O O Gd O O Gd O O O O Gd O", "tags": "0110111011010100010100100010011100100001110011011111110100010000010011112111221212211112112211111122211222221222112122222212122111112212221211111111111111111111111111", "positions_angstrom": [[2.528, 2.356, 7.893], [2.963, 0.3, 11.434], [9.127, 0.671, 10.51], [9.384, 2.866, 5.62], [4.217, 2.213, 10.382], [10.372, 4.088, 17.279], [6.852, 3.731, 16.986], [5.701, 1.542, 8.278], [6.695, 4.288, 14.336], [1.602, 7.973, 10.034], [9.777, 0.232, 5.89], [0.704, 6.814, 10.723], [1.121, 2.605, 8.667], [6.01, 4.582, 15.756], [4.651, 5.591, 5.35], [5.046, 5.304, 8.505], [5.757, 1.38, 6.665], [9.718, 9.786, 9.925], [10.267, 6.33, 7.706], [8.518, 2.192, 12.584], [6.161, 8.542, 8.008], [0.676, 4.146, 8.51], [4.721, 9.306, 12.695], [8.3, 8.687, 6.338], [2.06, 7.514, 8.491], [2.782, 2.344, 6.274], [8.824, 8.259, 18.78], [6.246, 7.569, 5.565], [6.214, 5.723, 7.473], [8.984, 8.676, 10.84], [0.796, 9.39, 10.04], [10.108, 5.768, 11.272], [2.756, 3.814, 5.586], [6.211, 10.37, 6.191], [6.919, 2.17, 10.477], [10.495, 1.789, 7.826], [9.468, 9.701, 8.344], [2.093, 6.323, 6.181], [4.251, 1.66, 6.052], [2.828, 8.202, 11.081], [1.51, 2.185, 10.195], [4.889, 9.294, 10.086], [6.706, 8.83, 6.511], [8.045, 3.649, 6.207], [3.833, 9.46, 11.313], [1.223, 5.138, 15.229], [3.29, 5.213, 6.169], [7.19, 8.239, 12.891], [2.753, 2.759, 12.539], [4.704, 6.675, 9.314], [10.284, 4.979, 15.902], [5.608, 4.072, 9.35], [6.943, 0.161, 12.087], [8.745, 6.421, 12.044], [1.117, 7.121, 7.22], [7.918, 1.309, 11.423], [1.428, 1.684, 5.626], [7.371, 4.934, 5.378], [9.78, 4.975, 8.472], [2.829, 1.927, 11.173], [6.162, 5.963, 5.867], [6.855, 2.518, 6.23], [9.676, 9.382, 6.774], [8.59, 4.231, 7.646], [10.389, 1.69, 6.194], [5.635, 8.002, 9.426], [3.717, 4.89, 7.699], [0.492, 8.458, 6.528], [6.286, 9.568, 13.044], [9.284, 5.199, 9.972], [5.594, 2.469, 9.608], [7.912, 7.722, 11.53], [3.524, 9.048, 24.65], [3.541, 4.173, 19.476], [10.48, 7.985, 20.789], [3.522, 2.741, 20.903], [1.775, 2.648, 24.219], [1.776, 7.897, 24.217], [7.775, 7.041, 17.179], [7.027, 6.607, 24.586], [1.599, 0.277, 18.942], [3.524, 5.233, 23.119], [5.275, 7.896, 24.218], [8.804, 0.308, 18.974], [2.916, 1.57, 15.293], [8.742, 3.08, 18.924], [7.04, 5.453, 20.945], [0.029, 10.483, 23.119], [10.376, 5.454, 20.802], [3.527, 5.482, 21.024], [0.023, 3.798, 24.643], [5.274, 9.363, 22.83], [0.243, 4.117, 19.247], [5.249, 1.549, 20.5], [5.411, 6.867, 20.421], [0.03, 9.452, 19.39], [6.84, 4.134, 19.176], [5.192, 5.418, 19.036], [0.026, 6.609, 24.586], [3.527, 1.358, 24.592], [1.776, 4.112, 22.828], [7.12, 9.497, 19.372], [1.806, 1.56, 20.514], [8.778, 9.367, 22.826], [1.778, 1.385, 22.638], [8.779, 6.638, 22.632], [8.775, 2.646, 24.212], [0.026, 9.05, 24.644], [8.756, 1.666, 20.52], [7.022, 3.796, 24.639], [5.272, 1.384, 22.632], [7.026, 1.357, 24.583], [8.742, 6.828, 20.489], [1.823, 6.911, 20.446], [5.275, 6.635, 22.634], [2.221, 8.326, 14.435], [5.274, 2.646, 24.213], [8.775, 4.115, 22.824], [8.781, 1.387, 22.63], [0.025, 5.232, 23.117], [1.778, 6.634, 22.634], [7.026, 10.48, 23.117], [6.021, 7.962, 18.595], [3.525, 3.799, 24.645], [0.014, 0.197, 21.0], [7.024, 5.232, 23.117], [3.525, 10.481, 23.123], [0.048, 2.694, 20.703], [3.67, 7.915, 20.434], [6.286, 9.985, 14.645], [1.6, 8.233, 18.876], [3.499, 0.224, 20.899], [1.778, 9.361, 22.826], [8.777, 7.899, 24.214], [7.073, 0.253, 21.006], [3.525, 6.607, 24.589], [0.026, 1.357, 24.589], [5.273, 4.113, 22.823], [7.116, 8.074, 20.854], [7.026, 9.048, 24.643], [6.981, 2.735, 20.68], [1.855, 5.457, 19.066], [5.442, 0.129, 19.007], [0.047, 4.708, 12.338], [3.468, 9.513, 19.009], [5.123, 2.919, 18.968], [1.902, 2.968, 18.976], [3.264, 0.643, 15.885], [2.692, 7.367, 14.008], [10.259, 0.234, 14.396], [7.17, 10.056, 15.655], [3.194, 6.414, 13.562], [10.175, 10.058, 13.468], [7.527, 8.986, 16.224], [9.362, 6.308, 16.172], [7.549, 0.695, 16.004], [8.485, 4.194, 13.185], [8.183, 5.774, 18.73], [6.349, 6.12, 16.248], [8.65, 2.555, 16.735], [10.366, 0.893, 15.356], [6.799, 7.455, 10.412], [4.421, 4.255, 15.642], [9.393, 3.844, 15.09], [2.799, 4.089, 14.253], [3.6, 10.202, 16.469]]}, "structure_after_r2SCAN": {"cell_angstrom": [10.5, 10.5, 30.0], "elements": "O O O O O O O O O Si O O Si Si O Si Si Si O O O O O O O Si O O O O O Si O O O O O O O O O O Si Si Si O Si O O O Si O O O Si Si O O Si Si Si O Si O Si Si O O Si O Si Si O Hf O O Hf Hf Hf O O Hf Hf O O O O Hf O O O O Hf Hf Hf Hf Hf O O O O Hf Hf O O O Hf O Hf O O O Hf Hf O O Hf O O Hf O Hf O O O Hf Hf O O O O O O Hf O O O O O O O O O O Gd O O C C C C O O O O O Gd O O Gd O O O O Gd O", "tags": "0110111011010100010100100010011100100001110011011111110100010000010011112111221212211112112211111122211222221222112122222212122111112212221211111111111111111111111111", "positions_angstrom": [[2.528, 2.356, 7.893], [2.963, 0.253, 11.394], [9.057, 0.644, 10.48], [9.384, 2.866, 5.62], [4.179, 2.202, 10.357], [10.155, 4.095, 17.033], [6.599, 3.571, 16.721], [5.701, 1.542, 8.278], [6.498, 3.952, 14.096], [1.59, 7.974, 10.021], [9.777, 0.232, 5.89], [0.692, 6.813, 10.69], [1.121, 2.605, 8.667], [5.798, 4.41, 15.482], [4.651, 5.591, 5.35], [5.046, 5.304, 8.505], [5.757, 1.38, 6.665], [9.715, 9.783, 9.92], [10.267, 6.33, 7.706], [8.515, 2.065, 12.617], [6.161, 8.542, 8.008], [0.676, 4.146, 8.51], [4.689, 9.207, 12.67], [8.3, 8.687, 6.338], [2.06, 7.514, 8.491], [2.782, 2.344, 6.274], [8.604, 7.918, 18.578], [6.246, 7.569, 5.565], [6.214, 5.723, 7.473], [8.992, 8.656, 10.813], [0.795, 9.399, 10.029], [10.148, 5.74, 11.265], [2.756, 3.814, 5.586], [6.211, 10.37, 6.191], [6.873, 2.163, 10.54], [10.495, 1.789, 7.826], [9.468, 9.701, 8.344], [2.093, 6.323, 6.181], [4.251, 1.66, 6.052], [2.818, 8.169, 11.057], [1.473, 2.12, 10.17], [4.892, 9.271, 10.075], [6.706, 8.83, 6.511], [8.045, 3.649, 6.207], [3.826, 9.416, 11.296], [1.046, 5.366, 15.123], [3.29, 5.213, 6.169], [7.191, 8.185, 12.855], [2.66, 2.672, 12.502], [4.702, 6.665, 9.322], [10.098, 5.122, 15.742], [5.606, 4.067, 9.354], [6.883, 0.092, 12.085], [8.784, 6.409, 12.011], [1.117, 7.121, 7.22], [7.868, 1.234, 11.441], [1.428, 1.684, 5.626], [7.371, 4.934, 5.378], [9.78, 4.975, 8.472], [2.793, 1.867, 11.142], [6.162, 5.963, 5.867], [6.855, 2.518, 6.23], [9.676, 9.382, 6.774], [8.59, 4.231, 7.646], [10.389, 1.69, 6.194], [5.643, 7.987, 9.421], [3.717, 4.89, 7.699], [0.492, 8.458, 6.528], [6.241, 9.48, 13.045], [9.288, 5.164, 9.978], [5.57, 2.459, 9.619], [7.932, 7.696, 11.502], [3.315, 8.679, 24.329], [3.334, 3.817, 19.192], [10.277, 7.625, 20.514], [3.307, 2.378, 20.584], [1.566, 2.278, 23.899], [1.566, 7.527, 23.896], [7.455, 6.825, 17.029], [6.818, 6.238, 24.265], [1.362, -0.081, 18.634], [3.315, 4.863, 22.798], [5.066, 7.526, 23.897], [8.606, -0.06, 18.747], [2.331, 2.028, 15.553], [8.564, 2.778, 18.588], [6.823, 5.09, 20.65], [-0.181, 10.113, 22.798], [10.153, 5.096, 20.492], [3.334, 5.128, 20.726], [-0.186, 3.428, 24.322], [5.064, 8.993, 22.509], [0.055, 3.791, 18.969], [5.044, 1.2, 20.196], [5.19, 6.513, 20.149], [-0.184, 9.086, 19.121], [6.624, 3.81, 18.908], [4.974, 5.072, 18.754], [-0.183, 6.239, 24.265], [3.317, 0.988, 24.271], [1.566, 3.742, 22.507], [6.911, 9.192, 19.083], [1.592, 1.195, 20.2], [8.568, 8.997, 22.505], [1.568, 1.016, 22.317], [8.569, 6.268, 22.311], [8.566, 2.276, 23.892], [-0.183, 8.68, 24.323], [8.563, 1.33, 20.217], [6.813, 3.427, 24.318], [5.062, 1.014, 22.311], [6.817, 0.987, 24.262], [8.521, 6.501, 20.216], [1.619, 6.566, 20.155], [5.066, 6.265, 22.314], [2.106, 8.331, 14.361], [5.064, 2.277, 23.892], [8.565, 3.745, 22.504], [8.571, 1.017, 22.309], [-0.185, 4.862, 22.797], [1.568, 6.264, 22.314], [6.816, 10.111, 22.796], [5.799, 7.611, 18.325], [3.316, 3.43, 24.325], [-0.164, -0.157, 20.705], [6.815, 4.862, 22.797], [3.316, 10.112, 22.802], [-0.154, 2.335, 20.384], [3.457, 7.557, 20.119], [6.191, 9.771, 14.652], [1.371, 7.86, 18.593], [3.292, -0.131, 20.565], [1.569, 8.991, 22.505], [8.567, 7.529, 23.893], [6.851, -0.092, 20.707], [3.316, 6.237, 24.269], [-0.184, 0.988, 24.269], [5.063, 3.744, 22.502], [6.883, 7.72, 20.557], [6.816, 8.678, 24.322], [6.793, 2.374, 20.358], [1.669, 5.101, 18.807], [5.256, -0.189, 18.699], [0.106, 4.655, 12.293], [3.266, 9.157, 18.658], [4.924, 2.58, 18.676], [1.694, 2.614, 18.65], [2.824, 1.072, 15.994], [2.583, 7.374, 13.915], [10.152, 0.46, 14.065], [7.074, 9.923, 15.654], [3.105, 6.433, 13.438], [10.091, 10.132, 13.252], [7.238, 8.95, 16.449], [9.165, 6.412, 16.049], [7.634, 0.526, 15.772], [8.282, 4.159, 12.929], [7.893, 5.48, 18.445], [6.199, 5.963, 15.823], [8.492, 2.567, 16.339], [10.266, 1.235, 14.942], [6.825, 7.422, 10.376], [4.2, 4.182, 15.406], [9.221, 4.053, 14.826], [2.498, 4.135, 14.098], [3.307, 10.594, 16.399]]}, "run_times": ["melt and quench of 2 cells with the learned potential PET-MAD, 64 runs (166 atoms): 3,452 to 7,091 s each on 4 vCPUs (AMD EPYC).", "r²SCAN relaxation in VASP, 126 runs (166 atoms): 1,033 to 8,499 s each on 16 vCPUs (AMD EPYC, Intel Xeon).", "HSE06 single point in VASP, 4 runs (166 atoms): 1,476 to 3,916 s each on 16 vCPUs (AMD EPYC)."]}